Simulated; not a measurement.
{"step": "Ti(CH3CH(CH3)O)4* → Ti(CH3CH(CH3)O)3(CH3C(CH3)O)* + H*", "covered_by": "Cl*, 14 in the cell, or 7.7 a nm²", "face": "C54-TiSi₂(111)", "about": "Part of a network of reactions for the thermal atomic layer deposition of TiSi2 on itself. The slab was cut from the crystal at rev-vdW-DF2's lattice (a = 4.805, b = 8.267, c = 8.541 Å), and is 6.9 Å thick, with its lowest 42% of atoms held and Si outermost. In rev-vdW-DF2 it had the lowest surface energy of 26 endings of 9 low-index faces that aren't polar, each in its smallest cell, at chemical potentials midway between those of the film's equilibria with its two neighbouring solids. In rev-vdW-DF2's tests of this slab with Cl, CO and an adatom, a finer k-mesh than the energies' moved an energy of adsorption by up to 0.01 eV (1.1%), a wider cell (where the site was the same) by 0.006 eV (0.5%), and more held layers by 0.04 eV (3.5%), where the percentages are of those energies' mean size. The film is taken to be this form of the crystal, though it may grow in another, or be amorphous.", "method": "Plane-wave PAW DFT in our DFT code. rev-vdW-DF2 made the structures and vibrations, from starts that learned potentials proposed, and r²SCAN+rVV10, optB88-vdW and RPBE are single points on those structures. optB88-vdW is close kin to rev-vdW-DF2, so their agreement shows little. RPBE has no dispersion, so it binds large fragments too weakly, to the slab and to each other. A star marks what is adsorbed. Energies are electronic, with no zero-point energy unless they say so. PET-MAD ran with D3 dispersion. The slab is Ti32Si64, with its lowest 40 atoms held, in a cell of 1.82 nm² by 27.5 Å, with a dipole correction. Its k-mesh is 2×2 shifted for structures and 2×2 shifted for energies, which are extrapolated from a Gaussian smearing of 0.2 eV. Each energy had a search for lower electronic states. rev-vdW-DF2's also tested for a magnet, and the other methods have spin only where it found one. In a bond or a structure the slab's atoms are marked (s) and the layer's (l), and z is from the slab's highest atom under the layer alone. Atoms count as bonded within 1.22 times the sum of their covalent radii plus 0.1 Å, and hollows of different stacking aren't told apart. Wavenumbers are with the slab held still, so by the reduced mass the stretch of a bond to one of its atoms is too low, by up to about half where that atom is much the lighter. The layer is held still too, so the stretch of a heavy atom's bond to one of its light atoms can be several times too low. The layer's copies are spectators, and whatever the equation names is added to them. Every structure has that same count, which stay whole on the slab but are arranged anew, and its energy is taken against the layer alone, as its own search arranged it, which needn't be the lowest way. What is added can squeeze the spectators into the rest of a small cell, which can cost more than on a wide face at this coverage. Only a metal atom that is added, bare or in a complex, may bond to spectators, and not if one of its ligands is their like. Any other bond to one counts as another species, and so as another step. Whether such a layer would form, or last at a process's temperature, isn't tested here. Each reactant and product is at its lowest found, in a cell of its own with the whole layer. But Ti(CH3CH(CH3)O)4* was sought by landing the free molecule, so a lower form may lie behind a barrier. A path may pass through such a form, and the values still count from the given one.", "the_layer_alone_in_rev-vdW-DF2": {"copies_by_their_bonds": {"Cl to 1 Si and 1 Ti": 7, "Cl to 1 Si": 5, "Cl to 2 Ti": 1, "Cl to 1 Si and 2 Ti": 1}, "it_rebuilds_the_face": "It moves atoms of the slab by up to about 1.2 Å."}, "search": "The learned potential PET-MAD began 18 scans and 40 guesses with the bonds half made, tried tops in 144 further arrangements of the spectators, and refined the lowest. DFT tried 2 of its lowest paths, and a lower one may exist. Moves between sites, of the spectators too, are taken to be faster than the step.", "known_errors": ["Against 15 barriers of small molecules on Ru, Rh, Ir and NiAl, derived from measurements (three are those of functionals that match molecular beams, one of them RPBE), the mean absolute error was 0.41 eV (46% of the mean size) in rev-vdW-DF2, 0.50 (55%) in r²SCAN+rVV10, 0.35 (39%) in optB88-vdW and 0.16 (18%) in RPBE. On average rev-vdW-DF2 put the 7 from the gas 0.56 eV (77%) too low, the 5 splittings on the surface 0.29 eV (31%) too low and the 3 recombinations 0.28 eV (22%) too high. In rev-vdW-DF2, 29 differences between them of over 0.2 eV (0.87 on average) were 58% off, and 86% had the right sign. So rev-vdW-DF2 missed our pass mark (0.2 eV and 25%, with differences under 50% off and 85% right in sign). RPBE met it. Trends between faces are barely tested. No measured case had a halogen, a precursor or a large ligand, or was on Mo or a silicide.", "In all 26 whole reactions that were checked against tabulated enthalpies (of metal halides, carbonyls and RuO₄), all four methods put the way from the gaseous precursor to the film too far uphill, by a mean 1.6 to 1.9 eV a molecule (47% to 57% of the mean size). Their spread doesn't show this error, and how it's shared among the steps is unknown.", "That check is of clean faces. Among spectators only two values were checked, water's binding among O on Ru and CO's barrier to burning among O on Rh (with 0.44 of a layer, against the measured 0.5), and the mean absolute error was 0.18 eV (20% of the mean size) in rev-vdW-DF2, 0.33 (37%) in r²SCAN+rVV10, 0.18 (21%) in optB88-vdW and 0.27 (30%) in RPBE. These are too few for a pass.", "A lower arrangement may exist. A fragment that is no step's reactant has seldom had such a start.", "Of 161 random states and tops on covered faces, a search twice as long from another seed found one lower by over 0.1 eV for 29 (18%), by 1.12 eV at most, and only a higher one for 25. It found one for 1 of the 2 that had none.", "In 14 random cases with no spin in the narrower cells, VASP's r²SCAN+rVV10 gave the saddles' heights over their two ends within 0.008 eV of this program's on average (1.0% of their mean size), and 0.04 eV at worst."], "outcome": "The top is a saddle that was converged on DFT's forces, with a negative curvature along its mode. DFT relaxations from its two sides gave the structures before and after it. Those could stop at 0.05 eV/Å, so either may be a shelf and no true minimum.", "top_above_the_reactants_eV": {"covered": {"rev-vdW-DF2": 1.41, "r²SCAN+rVV10": 1.43, "optB88-vdW": 1.38, "RPBE": 3.01, "range": "1.63 eV, 90% of their mean size (0.05 eV without RPBE)"}, "clean": {"rev-vdW-DF2": 1.15, "r²SCAN+rVV10": 1.21, "optB88-vdW": 1.22, "RPBE": 1.64}}, "top_above_the_free_molecule_eV": {"covered": {"rev-vdW-DF2": 0.63, "r²SCAN+rVV10": 0.64, "optB88-vdW": 0.3, "RPBE": 3.36, "range": "3.06 eV, 248% of their mean size (0.34 eV without RPBE)", "signs": "agree"}, "clean": {"rev-vdW-DF2": -0.77, "r²SCAN+rVV10": -0.87, "optB88-vdW": -0.95, "RPBE": 1.95}}, "rise_of_the_top_from_the_clean_face_eV": {"rev-vdW-DF2": 1.4, "r²SCAN+rVV10": 1.51, "optB88-vdW": 1.25, "RPBE": 1.41, "range": "0.26 eV, 19% of their mean size (0.26 eV without RPBE)", "signs": "agree"}, "rates": {"about": "By transition-state theory, at kT/h over the highest in free energy of the top and the two sides, with no tunnelling, diffusion or count of equivalent paths. Where two fragments meet, a constant is per site, and is to be multiplied by both coverages. The adsorbate's atoms vibrate harmonically on a rigid slab, with imaginary modes and those under 50 cm⁻¹ raised to that, which understates the entropy of what is loosely bound. They leave out the layer's own vibrations and the entropy of its arrangements. The products apart have no energy here, so no rise to them is counted.", "°C": [200, 300, 400], "forward": {"rev-vdW-DF2_zero_point_change_to_the_top_eV": -0.14, "rev-vdW-DF2_prefactor_over_the_top_at_300_°C_per_s": "1.5e+10", "log10_rate_constant_per_s": {"rev-vdW-DF2": [-3.3, -1.0, 0.7], "r²SCAN+rVV10": [-3.5, -1.1, 0.6], "optB88-vdW": [-3.1, -0.7, 0.9], "RPBE": [-20.3, -15.0, -11.3], "range": [17.2, 14.3, 12.2], "range_without_RPBE": [0.4, 0.4, 0.3]}}, "from_the_gas": {"about": "Of an ideal gas that is trapped at every collision, and then either leaves or takes this step, on 15 sites a nm². It assumes a free way to where the path begins, which may be a ready hole in the layer, so the real chance may be orders of magnitude lower.", "collisions_per_site_and_s_at_10_Pa": [4800.0, 4400.0, 4000.0], "log10_chance_per_collision_if_the_way_in_is_free": {"rev-vdW-DF2": [-14.2, -13.1, -12.3], "r²SCAN+rVV10": [-14.3, -13.2, -12.4], "optB88-vdW": [-10.7, -10.2, -9.8], "RPBE": [-43.3, -37.1, -32.7], "range": [32.6, 26.9, 22.9], "range_without_RPBE": [3.6, 3.0, 2.6]}}}, "in_rev-vdW-DF2": {"apart": {"Ti(CH3CH(CH3)O)4*": "it lies clear of the slab"}, "along_the_path": {"before": {"eV_against_the_top_on_the_structures_mesh": -1.11, "parting_C17–H18_Å": 1.13, "bonded": "O to 1 Si; Ti to a spectator's Cl"}, "top": {"eV_against_the_top_on_the_structures_mesh": 0.0, "parting_C17–H18_Å": 1.84, "bonded": "H to 1 Si and 1 Ti; O to 1 Si; Ti to a spectator's Cl"}, "after": {"eV_against_the_top_on_the_structures_mesh": -0.07, "parting_C17–H18_Å": 2.28, "bonded": "C to 1 Si and 1 Ti; H to 1 Si and 1 Ti; O to 1 Si; Ti to a spectator's Cl"}}, "at_the_top": {"bonds_to_the_slab_Å": {"H18–Si(s)": [1.76], "H18–Ti(s)": [1.82], "O23–Si(s)": [1.74]}, "own_bonds_Å": {"C2–C6": 1.52, "C6–C8": 1.52, "Ti1–O12": 1.79, "C6–O12": 1.44, "C13–C17": 1.51, "C17–C19": 1.51, "Ti1–O23": 2.22, "C17–O23": 1.47, "C24–C28": 1.52, "C28–C30": 1.52, "Ti1–O34": 1.78, "C28–O34": 1.43, "C35–C39": 1.52, "C39–C41": 1.52, "Ti1–O45": 1.82, "C39–O45": 1.43}, "bader_charge_e": -0.5, "bader_charges_e": {"Ti1": 2.12, "C2": 0.03, "C6": 0.5, "C8": 0.03, "O12": -1.04, "C13": 0.02, "C17": 0.24, "C19": 0.02, "O23": -1.31, "C24": 0.03, "C28": 0.51, "C30": 0.02, "O34": -1.05, "C35": 0.03, "C39": 0.51, "C41": 0.03, "O45": -1.07}, "work_function_eV": {"the_layer_alone": 5.36, "with_it": 4.63}, "wavenumbers_cm-1": "470i 31 35 42 45 54 61 61 65 66 73 78 83 100 118 135 166 181 182 190 209 231 234 236 239 250 256 274 282 286 289 310 318 326 328 361 411 414 427 428 435 448 458 463 592 613 624 635 681 701 843 848 851 899 901 903 904 911 914 915 917 953 959 965 1002 1033 1090 1095 1109 1115 1118 1121 1125 1148 1150 1151 1171 1305 1307 1309 1313 1315 1319 1338 1344 1344 1345 1359 1361 1362 1362 1397 1409 1422 1426 1427 1427 1428 1431 1432 1434 1439 1439 1440 1451 1453 1455 1526 2885 2909 2911 2923 2935 2937 2939 2940 2943 2946 2949 2997 3005 3006 3008 3009 3014 3015 3016 3017 3017 3021 3021 3022 3035 3048 3052", "to_the_nearest_spectators_Å": ["Ti1–Cl(l) 2.51", "H15–Cl(l) 2.67", "H29–Cl(l) 2.69"], "structure_Å": "Ti1 0.00 0.00 3.07; C2 0.41 -2.05 6.07; H3 0.46 -0.97 6.26; H4 -0.63 -2.38 6.22; H5 1.04 -2.57 6.81; C6 0.87 -2.37 4.65; H7 1.90 -2.01 4.51; C8 0.81 -3.86 4.33; H9 1.11 -4.04 3.29; H10 1.49 -4.41 4.99; H11 -0.21 -4.24 4.48; O12 0.03 -1.67 3.72; C13 -2.71 -2.19 2.27; H14 -3.69 -2.69 2.19; H15 -1.93 -2.91 2.00; H16 -2.56 -1.90 3.32; C17 -2.71 -0.95 1.41; H18 -2.71 -2.16 0.02; C19 -3.73 0.06 1.88; H20 -3.84 0.93 1.22; H21 -4.71 -0.42 2.00; H22 -3.38 0.42 2.86; O23 -1.37 -0.36 1.36; C24 2.42 2.55 5.08; H25 1.62 3.23 4.75; H26 2.17 2.15 6.08; H27 3.35 3.14 5.16; C28 2.61 1.42 4.08; H29 2.84 1.84 3.09; C30 3.71 0.44 4.48; H31 3.49 -0.02 5.46; H32 4.67 0.97 4.55; H33 3.81 -0.35 3.73; O34 1.38 0.71 3.94; C35 -1.85 3.07 4.79; H36 -1.90 3.66 5.72; H37 -2.83 3.14 4.28; H38 -1.10 3.53 4.13; C39 -1.50 1.62 5.09; H40 -0.52 1.59 5.62; C41 -2.55 0.93 5.95; H42 -3.53 0.95 5.45; H43 -2.28 -0.12 6.13; H44 -2.65 1.44 6.92; O45 -1.36 0.91 3.87; Ti(s) -3.34 -1.03 -1.26; Si(s) -2.44 -3.33 -1.28; Si(s) -1.15 0.09 -0.31; Cl(l) 1.57 -0.06 1.11; Cl(l) 0.00 -3.09 0.16; Cl(l) 4.66 2.19 1.14"}}, "notes": ["Ti(CH3CH(CH3)O)4* is bound differently on the clean face (Ti to 2 Si and 1 Ti; O to 1 Si (×2)), so the two faces' values are of unlike states.", "The two faces' tops are bound in unlike ways, so their difference includes a change of path.", "In RPBE the reactant lies above the free molecule at this structure, so barriers and rates from that state mean little there."], "doubts": ["The barrier to getting through the layer from the gas has no estimate here, and may be what limits this step.", "Some of these results are doubtful; see the notes after them."], "notes_on_the_results": {"doubts": ["Ti(CH3CH(CH3)O)4*, with the layer, moves an atom of the slab by about 1.23 Å, so it doesn't simply lie on the face as that was cut.", "In rev-vdW-DF2 2 of 6 starts of Ti(CH3CH(CH3)O)4* didn't stay as they were. The lowest of those moved an atom of the surface by 1.9 Å, 0.24 eV below the given state, which may be short-lived.", "The top, with the layer, moves an atom of the slab by about 1.63 Å, so it doesn't simply lie on the face as that was cut."]}, "run_times": ["a search for a fragment's layers with the learned potential PET-MAD (128 atoms): 3,250 s on 16 vCPUs (AMD EPYC).", "anneals by molecular dynamics, and relaxations with a learned potential, and not DFT (110 atoms): 47 s on one shared H100.", "relaxations with a learned potential, and not DFT (110 atoms): 2 s on one shared H100.", "rev-vdW-DF2 relaxation of a slab in our DFT code, 5 runs (110 atoms): 120 to 334 s each on 16 vCPUs (Intel Xeon).", "rev-vdW-DF2 single point on a slab in our DFT code, with a search for lower electronic states, 4 runs (110 to 155 atoms): 32 to 643 s each on 16 vCPUs (AMD EPYC, Intel Xeon).", "a search for a fragment's poses with the learned potential PET-MAD (141 atoms): 2,427 s on 16 vCPUs (Intel Xeon).", "a search for a step's saddles with the learned potential PET-MAD, 2 runs (141 to 155 atoms): 4,310 to 4,389 s each on 16 vCPUs (AMD EPYC).", "a search for a fragment's poses among spectators with the learned potential PET-MAD (155 atoms): 3,846 s on 16 vCPUs (AMD EPYC).", "rev-vdW-DF2 search for a saddle and its ends in our DFT code, with the learned potential PET-MAD choosing the steps (155 atoms): 1,343 s on 16 vCPUs (AMD EPYC).", "r²SCAN+rVV10 single point on a slab in our DFT code, with a search for lower electronic states, 2 runs (110 to 155 atoms): 235 to 285 s each on 16 vCPUs (Intel Xeon).", "optB88-vdW single point on a slab in our DFT code, with a search for lower electronic states, 2 runs (110 to 155 atoms): 54 to 60 s each on 16 vCPUs (AMD EPYC, Intel Xeon).", "RPBE single point on a slab in our DFT code, with a search for lower electronic states, 2 runs (110 to 155 atoms): 39 to 45 s each on 16 vCPUs (AMD EPYC, Intel Xeon).", "rev-vdW-DF2 force constants of an adsorbate by finite differences in our DFT code, 8 runs (155 atoms): 934 to 2,947 s each on 16 vCPUs (AMD EPYC, Intel Xeon)."]}